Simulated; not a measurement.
{"formula": "Sr3Pt2Bi3", "space_group": "Cmcm", "property": "orbital make-up of the electronic states", "method": {"name": "r²SCAN+rVV10, with Löwdin's projections of the states", "program": "our DFT code", "known_error": "In our tests on 61 crystals, our DFT code and VASP agreed within 0.05 eV on a centre and 1 point on a share nine times in ten, but another choice of orbitals often changes a share by 10 to 60% of itself, and typically moves a centre by 0.1 eV, or by 0.3 for an early metal's d and 0.7 for a metal's p."}, "notes": ["Our DFT code projects the states on free atoms' orbitals, made orthogonal by Löwdin's method, and our own script averages over energy, so counts and shares are approximate.", "A shell's centre is the mean energy of the middle 80% of its filled states, over all its element's atoms, and its marks are the means around their 10% and 90% points. Its count includes its share of the bonds, so a formally empty shell has one too.", "Energies are from the Fermi level, and states are counted down to −12 eV, or −17 for Bi 6s and Bi 6p. A shell may have gaps between its marks, so its centre is a mean and needn't be a level. Weight in a distant band can pull a mark far out, and the centre too.", "Densities of states are of both spins, and are converged to about 5%, except beside narrow peaks and in dips. Those at the Fermi level are averaged over about 0.1 eV, so beside a steep edge they take in its tail.", "The rest of the states lies in shells that aren't named, such as most elements' outer s, or in no orbital, as between the atoms. Most metals' empty p shells aren't projected on, so their neighbours' counts and shares take in part of that weight.", "The empty d shell of Sr is projected on for the shares, and not for the counts.", "The d shell of Sr is wide enough to take in part of the neighbours' states, so its weight at the Fermi level can be too high.", "These states are calculated without spin–orbit coupling, which would split Bi 6p and Pt 5d."], "values": {"filled_shells": {"Pt 5d": {"electrons_per_atom": 9.3, "centre_eV": -2.89, "lower_mark_eV": -4.1, "upper_mark_eV": -1.4}, "Bi 6s": {"electrons_per_atom": 1.8, "centre_eV": -11.17, "lower_mark_eV": -12.1, "upper_mark_eV": -7.2}, "Bi 6p": {"electrons_per_atom": 4.0, "centre_eV": -2.74, "lower_mark_eV": -5.0, "upper_mark_eV": -0.6}}, "states_at_the_fermi_level_per_eV_per_atom": 0.34, "mean_states_per_eV_per_atom_in_ranges_from_the_fermi_level": {"−1.5 to 0 eV": 0.57, "−0.3 to 0 eV": 0.44, "0 to 0.3 eV": 0.25, "0 to 1.5 eV": 0.33}, "shares_at_the_fermi_level_percent": {"Bi 6p": 43, "Sr 4d": 24, "Pt 5d": 22, "Bi 6s": 3, "the rest": 8}, "states_at_the_fermi_level_per_eV_per_atom_of_its_element": {"Sr 4d": 0.21, "Pt 5d": 0.3, "Bi 6s": 0.03, "Bi 6p": 0.38}}, "structure": {"cell": {"a": 4.793, "b": 11.669, "c": 16.133}, "sites": [["Sr", "4c", 0, 0.1336, 0.25], ["Sr", "8f", 0, 0.4144, 0.1103], ["Pt", "8f", 0, 0.3044, 0.6045], ["Bi", "4c", 0, 0.8335, 0.25], ["Bi", "8f", 0, 0.1329, 0.0321]], "relaxed_in": "r²SCAN+rVV10", "starting_structure": "a calculated one from the Alexandria database"}, "ground_state": {"method": "r²SCAN+rVV10", "program": "our DFT code", "energy_above_hull_meV_per_atom": 20, "magnetic_order": "none"}, "notes_on_the_results": {"notes": ["Within 1.5 eV of the Fermi level the density of states, per eV and atom and averaged over about 0.1 eV, is highest (1.08) at the lower end of that range. Within 1.5 eV of the Fermi level it is lowest (0.19) at +0.55 eV."]}, "run_times": {"this_property": ["Our DFT code, r²SCAN+rVV10 single point with density of states, 2 runs (16 atoms, 192 k-points, 900-point k-mesh for the density of states): 78 s to 1.9 min each on 16 vCPUs (AMD EPYC).", "Of these, the runs added for the analysis of the shells (methods run: r²SCAN+rVV10) used 21 vCPU-minutes.", "Of these, the runs added for the analysis of the Fermi level (methods run: r²SCAN+rVV10) used 30 vCPU-minutes.", "A calculation may also rest on runs that weren't added for it."]}}